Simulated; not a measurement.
{"formula": "AgPtIrO6", "space_group": "P-31c", "property": "magnetic ground state among collinear orders", "method": {"name": "r²SCAN", "program": "The DFT code, and the DFT code for spin–orbit coupling, in r²SCAN's locally collinear form", "known_error": "On oxides and halides that come out as metals without a U in our tests, it told rightly whether a magnet has a net moment or is an antiferromagnet in 25 of 44, and gave moments to 32 of 38 that have no magnetic order. Its competing phases and elements may have used one too. Put on one zero, their energies agreed within 0.13 meV per atom in nine of ten, but about one magnetic run in fifty ended in another state."}, "notes": ["The moments are spins alone, and a site's is that within a sphere whose radius is about 0.4 of its atom's shortest bond. That holds only a third to three quarters of a 4d or 5d ion's spin.", "The values with spin–orbit coupling rest on a further run, with no atom moved and the spins started along c. All the others leave it out.", "Without a U, r²SCAN can turn an insulating oxide or halide with moments into a metal.", "The magnetic orders were compared without spin–orbit coupling, which is strong on Ir, and can change which is lowest.", "r²SCAN can give a metal moments that are too large, or that the real one lacks, and can choose the wrong order."], "caution": "Some of these results are doubtful; see the notes after them.", "values": {"magnetic_order": "antiferromagnetic", "kind_of_order_is_decided_in_this_method": false, "net_moment_μB_per_formula_unit": 0.0, "site_moments_μB": {"Pt": [0.09, -0.09], "Ir": [0.72, -0.72], "O": [0.2, -0.2, 0.17, -0.17, 0.08, -0.08]}, "with_spin_orbit": {"sizes_of_spin_moments_μB": {"Ir": 0.64, "O": {"from": 0.08, "to": 0.17}}}, "without_it_on_the_same_k_points": {"sizes_of_spin_moments_μB": {"Ir": 0.73, "O": {"from": 0.08, "to": 0.2}}}, "list_of_orders": [{"order": "parallel spins", "energy_meV_per_magnetic_atom": 0}, {"order": "the ground state's order (spins opposed in 2/3 of the Ir–Ir pairs at 5.22 Å and 1/3 at 5.51 Å)", "energy_meV_per_magnetic_atom": 3.9}, {"order": "spins opposed in none of the Ir–Ir pairs at 5.22 Å and half at 5.51 Å", "energy_meV_per_magnetic_atom": 6.3}, {"order": "spins opposed in 2/3 of the Ir–Ir pairs at 5.22 Å and 2/3 at 5.51 Å", "energy_meV_per_magnetic_atom": 9.8}]}, "structure": {"cell": {"a": 5.219, "c": 9.214}, "sites": [["Ag", "2b", 0, 0, 0], ["Pt", "2c", "1/3", "2/3", 0.25], ["Ir", "2d", "2/3", "1/3", 0.25], ["O", "12i", 0.0076, 0.3733, 0.6358]], "relaxed_in": "r²SCAN", "starting_structure": "a calculated one from the Alexandria database"}, "ground_state": {"method": "r²SCAN", "program": "The DFT code, and the DFT code for spin–orbit coupling, in r²SCAN's locally collinear form", "energy_above_hull_meV_per_atom": 62}, "notes_on_the_results": {"notes": ["By their coarse meshes of k-points, the list's energies can be several meV off.", "The magnetic order is undecided, since the lowest states are too close to rank with confidence. One of them has a net moment of 2.0 μB per formula unit, and the values are for another. Spins are opposed in 2/3 of the Ir–Ir pairs at 5.22 Å and in 1/3 at 5.51 Å. The spins form (100) layers 1.5 to 3.0 Å apart, two up and two down.", "This is the lowest state found from 16 collinear starts. The list's distances and energies, per Ir, are from rougher runs with fewer k-points, on the structure relaxed from parallel spins. With the two compared states relaxed and with the full k-points, this state lies 2.7 meV per Ir below parallel spins. The list leaves out further states, from +27 up.", "In its magnetic order, a distortion strains the crystal by up to 1.4% and shifts atoms by up to 0.03 Å, which is averaged out in the structure that is given.", "The spins' common axis was held where it started, and another may be lower in energy.", "With spin–orbit coupling, Ir's spin density can point many ways within each atom, and r²SCAN has no unique form for that. The run with it takes the locally collinear form, which follows the spin's direction at each point. The gap and Ir's spin can depend strongly on that choice, and on the code. The projected form, which is the DFT code's default and takes only the spin along one axis, tends to give narrower gaps, and the multicollinear form wider ones. None is known to be the most accurate.", "The integral of the spin density's size, whatever its direction, is 1.97 μB per formula unit with the coupling and 2.24 without it."]}}